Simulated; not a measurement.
{"formula": "MgHgZn2Se4", "space_group": "I-42m", "property": "point defect", "of": {"defect": "Nd on Hg's site"}, "method": {"name": "r²SCAN+rVV10 supercell at one k-point, searched from several starting structures in PBEsol, corrected for its size, and set against HSE06's band edges, with the 4f electrons of Nd held in the core, as many as Nd³⁺ has", "program": "VASP 6.6.1, with our DFT code for the band edges and the permittivity, and pydefect 0.10.1 for the correction", "known_error": "This sort of defect wasn't checked systematically, but donors' levels deeper than 0.1 eV were 0.4 eV from measured ones on average, and anion vacancies' 0.6 eV; any level at which the 4f shell of Nd gains or loses an electron is missing, and so is any charge that needs one; formation energies were 0.5 eV off for Schottky and Frenkel pairs, nearly all in halides, and a like calculation of neutral oxygen vacancies was 0.8 eV off."}, "notes": ["Charges from +1 to −1 were calculated, in a supercell of 48 atoms whose images lie 10.9 Å apart. There, at one mean-value k-point, away from Γ, VASP relaxed ten defect structures with PBEsol, and then, with r²SCAN+rVV10, the best at each charge that the defect held. A relaxation stops, often at its first step in the second functional, once it is predicted to gain under 4 meV more in the first or 8 meV in the second, and that gain is counted. One that runs out of steps may have up to 50 meV left. The size correction (after Kumagai and Oba) uses a static permittivity of 10.7 to 10.8 by axis.", "Only the nearest neighbours are listed, so longer bonds may be left out.", "The remaining notes are on the crystal's structure and ground state.", "The gap in r²SCAN+rVV10 is typically 20 to 30% too narrow, by our tests.", "With spin–orbit coupling a gap in r²SCAN+rVV10 is usually too narrow, so it needn't be nearer the real one than the gap without."], "caution": "Some of these results are doubtful; see the notes after them.", "structure": {"cell": {"a": 5.789, "c": 11.845}, "sites": [["Mg", "2a", 0, 0, 0], ["Hg", "2b", 0, 0, 0.5], ["Zn", "4d", 0, 0.5, 0.25], ["Se", "8i", 0.2421, 0.2421, 0.1352]], "relaxed_in": "r²SCAN+rVV10", "starting_structure": "a calculated one from the Alexandria database"}, "values": {"stable_charges": null, "transition_levels": null, "formation_energy_with_fermi_level_at_valence_band_top_eV": null, "formation_energy_with_fermi_level_in_mid_gap_eV": null}, "ground_state": {"method": "r²SCAN+rVV10", "program": "our DFT code", "energy_above_hull_meV_per_atom": 29, "magnetic_order": "none"}, "notes_on_the_results": {"notes": ["The band edges are HSE06's, by our DFT code, 2.0 eV apart. Aligned by the mean electrostatic potential, HSE06's valence-band top lies 0.30 eV below r²SCAN+rVV10's, and its conduction-band bottom 0.23 eV above r²SCAN+rVV10's, whose gap is 1.44 eV with the supercell's settings. These values leave out spin–orbit coupling, which narrows the ground state's gap by 0.11 eV. Unless it is said below, a deep level stays put while those edges move, so its depth changes by that edge's shift.", "The defect's levels aren't settled, since at a charge of −1 the whole cell rearranged. Started from the same rearrangement, the perfect supercell gains nothing that matters in PBEsol, so the rearrangement is the defect's own, and reaches too far for this cell.", "The study goes on without counting those runs of the defect, so none of the numbers below is settled. That leaves no calculated state at a charge of −1, though one there may be stable. It may lie far lower, so any formation energy below may be far too high, and any charge beyond those that were calculated is a guess. As the Fermi level rises through the gap, the defect's charge goes from +1 to 0. (+1/0) is shallow: no deeper state of its electron was found, and a hydrogen-like model with a calculated band mass of 0.14 free-electron masses binds it by roughly 0.017 eV.", "At a charge of +1, it has 4 Se at 2.80 Å, where Hg had 4 Se at 2.65 Å.", "Formation energy, not settled: 1.49 eV with the Fermi level in mid-gap (0.51 eV at the valence-band top and 2.47 eV at the conduction-band bottom), under the conditions of growth that favour the defect most, with chemical potentials, counted from the elements at 0 K, of −4.81 eV for Nd and 0.00 eV for Hg, in equilibrium with elemental Hg, solid HgSe from the Materials Project and solid Nd₂Se₃ (structure by analogy). These energies put the crystal 29 meV per atom above its competing phases of other formulas, which is within the functional's error, so it is taken as level with them, which narrows the chemical potentials' range or fixes them.", "At a charge of −1 at least one starting structure didn't settle, or rearranged the whole cell, and is left out. The 4f electrons of Nd are held in the core, so any band edge, level or trapping that they would bring is left out. At a charge of −1 the extra electrons spread widely from each of the search's usual starting structures that settled in PBEsol, whose conduction band lies too low. So four distorted starting structures were relaxed again at a k-point where that band lies 0.40 eV higher. The lowest structure that kept those electrons localised is the best at that charge back at the usual k-point, but its distortion reaches too far for this cell. A DX centre isn't ruled out.", "These further numbers aren't settled. A state at a charge of −1 isn't counted, since the whole cell rearranged. If it is counted, then by r²SCAN+rVV10's own states, at +1 and −1, the uncounted state at a charge of −1 misses being stable by 0.18 eV."]}, "run_times": {"this_property": ["Our DFT code, r²SCAN single point, 2 runs (8 atoms): 5 s (75 k-points) and 17 s (200 k-points) on 4 vCPUs (AMD EPYC).", "Our DFT code, r²SCAN single point with band energies, 2 runs (8 atoms, 75 k-points): 11 s (bands at 3 k-points) and 13 s (bands at 49 k-points) on 4 vCPUs (AMD EPYC).", "Our DFT code, HSE06 single point (8 atoms, 75 k-points): 39 s on 16 vCPUs (AMD EPYC).", "Our DFT code, r²SCAN single point with band energies (8 atoms, 5×5×5 k-mesh, bands at 4 k-points): 11 s on 4 vCPUs (AMD EPYC).", "Our DFT code, r²SCAN DFPT Γ-point phonons, permittivity and Born charges with their ground state (8 atoms, 147 k-points, further k-points of its own for the field's response): 54 s on 16 vCPUs (AMD EPYC).", "pydefect, finite-size charge corrections, 11 runs: 2 to 4 s each on 4 vCPUs (AMD EPYC), summing to 35 s.", "Its runs, timed or not, include those on the perfect crystal, and any on an element, but not those behind its hull of competing phases."]}}